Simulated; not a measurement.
{"formula": "Lu2Si2O7", "space_group": "C2/m", "property": "point defect", "of": {"defect": "O vacancy", "site": ["O", "2c", 0, 0, 0.5]}, "method": {"name": "DD-RSH-CAM supercell at one k-point, with the atoms relaxed from where r²SCAN left them after a search in PBEsol, and corrected for its size, with r²SCAN's changes of energy in a larger supercell of 132 atoms", "program": "VASP 6.6.1, with our DFT code for the band gap and the permittivities, and pydefect 0.10.1 for the correction", "known_error": "Seven anion vacancies' levels were 0.2 eV from measured ones on average; those tests had no larger supercell and no relaxation in the hybrid."}, "notes": ["An element's sites are numbered in the order in which the structure lists them.", "In our tests on nine oxides of Zn, Cd or main-group metals, DD-RSH-CAM's gap was always wider than the measured one, by 0.7 eV on average. So this gap may be too wide, and levels may lie nearer one edge or both than is given.", "The remaining notes are on the crystal's structure and ground state.", "The gap in r²SCAN is typically 20 to 30% too narrow, by our tests."], "caution": "Some of these results are doubtful; see the notes after them.", "values": {"host_band_gap_eV": 8.55, "stable_charges": [2, 0], "further_charges_may_be_stable": true, "transition_levels": [{"charges": "+2/0", "above_valence_band_eV": 5.61, "below_conduction_band_eV": 2.93}]}, "structure": {"cell": {"a": 6.758, "b": 8.831, "c": 4.727, "beta": 102.09}, "sites": [["Lu", "4g", 0, 0.3076, 0], ["Si", "4i", 0.22, 0, 0.4113], ["O", "2c", 0, 0, 0.5], ["O", "4i", 0.3846, 0, 0.7153], ["O", "8j", 0.2362, 0.1515, 0.2197]], "relaxed_in": "r²SCAN", "starting_structure": "a measured one from the Crystallography Open Database"}, "ground_state": {"method": "r²SCAN", "program": "our DFT code", "energy_above_hull_meV_per_atom": 0, "magnetic_order": "none"}, "notes_on_the_results": {"notes": ["Charges from +2 to 0 were calculated, in a supercell of 66 atoms whose images lie 9.5 Å apart. There, at one mean-value k-point, away from Γ, VASP relaxed 22 defect structures with PBEsol, and then, with r²SCAN, the best at each charge that the defect held. A relaxation stops, often at its first step in the second functional, once it is predicted to gain under 4 meV more in the first or 8 meV in the second, and that gain is counted. One that runs out of steps may have up to 50 meV left. The size correction (after Kumagai and Oba) uses a static permittivity of 7.8 to 9.3 by axis. Each of three sites of O had its own search through the charges. The numbers here are for the site O1, on which the defect costs least in r²SCAN, to within 0.1 eV, in mid-gap.", "VASP then relaxed the perfect cell and three of the defect's structures in DD-RSH-CAM, on the same lattice. The perfect cell's atoms moved by up to 0.02 Å, which gained 0.19 eV, and the defect's structures were given the same moves beforehand. The valence-band top is the perfect cell's highest level, moved by r²SCAN's step from its k-point to the true top. The gap of 8.55 eV is DD-RSH-CAM's by our DFT code on r²SCAN's structure, less the 0.02 eV by which relaxing narrowed it at the cell's k-point. DD-RSH-CAM's share of exact exchange falls from 100% at short range to 32% at long range, which is the inverse of the crystal's electronic permittivity, and is half way between at 0.3 Å.", "With r²SCAN, VASP also relaxed the states that are stable or nearly so in a larger supercell, of 132 atoms whose images lie 12.6 Å apart, and corrected them likewise. That changed their energies by +0.23 eV at +2, +0.07 eV at +1 and −0.03 eV at 0. DD-RSH-CAM wasn't run in that cell, and its energies at those charges are given the same changes. A still larger cell might move a level by up to as much again, either way.", "As the Fermi level rises through the gap, the defect's charge goes from +2 to 0. (+2/0) lies 5.61 eV above the valence-band top and 2.93 eV below the conduction-band bottom. It takes more than one electron at once (negative U), and there the charge +1 lies 0.95 eV higher. No negative state was found to be stable in the gap.", "Counting from the valence-band top, the study from r²SCAN's energies, in HSE06's gap of 6.5 eV, has (+2/0) at 3.87 eV. That puts (+2/0) 2.67 eV below HSE06's conduction-band bottom.", "At a charge of +2, its 2 nearest Si (at first 1.62 Å away) move about 0.9 Å outwards. At a charge of 0, its 2 nearest Si (at first 1.62 Å away) move about 0.3 Å inwards.", "The defect's own relaxation in DD-RSH-CAM gained 0.08 eV at +2, 0.08 eV at +1 and 0.03 eV at 0.", "No run was made at a negative charge, since the search stops where PBEsol shows no level of the defect's own for more electrons, so such a state isn't ruled out.", "The levels on the other sites are only for information, and are from r²SCAN's energies in the first supercell, counted from HSE06's valence-band top. On O3 it costs 2.00 eV more in mid-gap, and has (+2/0) at 3.24 eV; (0/−1) at 6.46 eV. On O2 it costs 1.86 eV more in mid-gap, and has (+2/+1) at 2.51 eV; (+1/0) at 3.08 eV."]}, "run_times": {"this_property": ["Our DFT code, r²SCAN DFPT permittivity and Born charges with their ground state (11 atoms, 75 k-points, further k-points of its own for the field's response): 10 s on 16 vCPUs (AMD EPYC).", "Our DFT code, RPA@r²SCAN dielectric matrix at one q-point with its ground state (11 atoms, 5 k-points, 1,238 empty bands, 150 eV screening cutoff): 14 s on 16 vCPUs (AMD EPYC).", "Our DFT code, DD-RSH-CAM single point (11 atoms, 36 k-points): 29 s on 16 vCPUs (AMD EPYC).", "Our DFT code, DD-RSH-CAM's screened stand-in single point with band energies (11 atoms, 36 k-points, bands at 4 k-points): 48 s on 16 vCPUs (AMD EPYC).", "Our DFT code, r²SCAN single point (11 atoms, 75 k-points): 6 s on 4 vCPUs (Intel Xeon 6975P-C).", "Our DFT code, HSE06 single point with band energies (11 atoms, 36 k-points, bands at 4 k-points): 41 s on 16 vCPUs (AMD EPYC).", "Our DFT code, r²SCAN single point with band energies (11 atoms, 144 k-points, bands at 4 k-points): 12 s on 4 vCPUs (AMD EPYC).", "Our DFT code, r²SCAN DFPT Γ-point phonons, permittivity and Born charges with their ground state (11 atoms, 75 k-points, further k-points of its own for the field's response): 27 s on 16 vCPUs (AMD EPYC).", "pydefect, finite-size charge corrections, 28 runs: 1 to 3 s each on 4 vCPUs, summing to 57 s.", "Its runs, timed or not, include those on the perfect crystal, and the semilocal search for the defect's structures."]}}